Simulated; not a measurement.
{"formula": "Cu3Mo2O9", "space_group": "Pnma", "property": "band gap and magnetic moments under pressure", "method": {"name": "r²SCAN, from cells of slightly less and more volume with the shape and atoms relaxed, at 0 K", "program": "dft", "known_error": "In our tests of r²SCAN on nine mostly stiff crystals without moments, the gap's dE/d ln V was on average 1.0 eV from the measured one and its dE/dP 7 meV per GPa, though a soft crystal's error per GPa can be many times that, and those tests say nothing of a magnet's slopes."}, "notes": ["The remaining notes are on the crystal's structure and ground state.", "A real form can lie above another if it is made at high pressure or temperature. DFT can also misrank two forms, as r²SCAN puts rutile above anatase, and hcp Co above bcc.", "r²SCAN can choose the wrong magnetic order, or give one to a crystal that really has none."], "caution": "Some of these results are doubtful; see the notes after them.", "structure": {"cell": {"a": 7.776, "b": 6.836, "c": 14.595}, "sites": [["Cu", "4a", 0, 0, 0], ["Cu", "4c", 0.156, 0.25, 0.1344], ["Cu", "4c", 0.3022, 0.25, 0.9327], ["Mo", "4c", 0.1379, 0.25, 0.3813], ["Mo", "4c", 0.2493, 0.25, 0.6583], ["O", "4c", 0.0435, 0.25, 0.607], ["O", "4c", 0.0932, 0.25, 0.0066], ["O", "4c", 0.176, 0.25, 0.2625], ["O", "4c", 0.2232, 0.25, 0.7749], ["O", "4c", 0.4185, 0.25, 0.0975], ["O", "8d", 0.1279, 0.5373, 0.1231], ["O", "8d", 0.2313, 0.0358, 0.431]], "relaxed_in": "r²SCAN", "starting_structure": "a calculated one from the Materials Project"}, "values": {"gap_slope_with_pressure_meV_per_GPa": null, "gap_slope_with_log_volume_eV": null, "least_direct_gap_slope_with_log_volume_eV": null, "log_moment_slope_with_log_volume": 0.15, "hydrostatic_bulk_modulus_GPa": 46.7}, "ground_state": {"method": "r²SCAN", "program": "dft", "energy_above_hull_meV_per_atom": 10, "band_gap_eV": 1.21, "magnetic_order": "antiferromagnetic"}, "notes_on_the_results": {"notes": ["With 2% less and more volume (steps of 0.02 in ln V), and the shape and atoms relaxed, in the same magnetic order, the pressure changes by +0.92 and −0.95 GPa, which is a bulk modulus of 46.7 GPa. Each 1% of volume changes a by 0.58%, b by 0.00% and c by 0.42%.", "The r²SCAN gap changes by −95 meV when squeezed and by +44 meV when stretched. Those make no single slope. The squeezed side alone gives a dE/d ln V of 4.76 eV and the stretched side 2.21, and neither counts as a result.", "The least direct gap changes by −95 meV when squeezed and by +73 meV when stretched. Those make no single slope. The squeezed side alone gives a dE/d ln V of 4.76 eV and the stretched side 3.63, and neither counts as a result.", "The integral of the spin density's size, which is 0.20 μB per atom, changes by −0.31% when squeezed and by +0.28% when stretched, so d ln m/d ln V is 0.15.", "The remaining notes are on the crystal's structure and ground state.", "The crystal's relaxation began in space group Pna2_1 with 56 atoms in the primitive cell, and ended within 0.03 Å of the higher symmetry of space group Pnma.", "Another structure of this formula, one from the Materials Project in space group P-1, lies 7 meV per atom below the crystal.", "In its magnetic order, a distortion shifts atoms by up to 0.01 Å, which is averaged out in the structure that is given.", "Without a U, the gap in r²SCAN of a compound with moments on an open d shell can be several times too narrow."]}, "run_times": {"this_property": ["r²SCAN relaxation in a fixed cell, 9 runs (56 atoms, 60 k-points, spin-polarised): from 4.4 min (1 step) to 12 min (7 steps) on 16 vCPUs (AMD EPYC), summing to 93 min.", "r²SCAN single point with band energies, 3 runs (56 atoms, 60 k-points, spin-polarised): from 3.5 min (bands at 30 k-points) to 4.1 min (bands at 28 k-points) on 16 vCPUs (AMD EPYC), summing to 12 min.", "Together these used 28 vCPU-hours."]}}